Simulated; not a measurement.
{"material": "amorphous Sb₄₀Te₆₀", "family": "selector and phase-change alloys", "design": {"base": "Te", "second": "Sb", "second_percent": 40, "third": null, "third_percent": 0, "fourth": null, "fourth_percent": 0}, "nominal_atomic_percent": {"Sb": 40.0, "Te": 60.0}, "method": "One cell of this glass, which learned potentials quenched from the melt and DFT then relaxed. One cell's values scatter about the glass's. The melts were cooled under a load, which was chosen to bring six trial glasses near their measured densities. So fast a quench leaves more disorder than a real glass has, and the composition may really crystallise or unmix. The cells were relaxed in r²SCAN+rVV10 at one k-point, without spin, first by VASP and then more tightly by our DFT code, which moved this cell's atoms by up to 0.09 Å. The density, the neighbours, the spectrum and HSE06's levels are our DFT code's, of the cells as it left them. The moduli, the formation energy and any dielectric constant are VASP's, of the cells as VASP had left them. A cell counts as relaxed if no force is over 0.15 eV/Å. A learned potential proposes how the ions follow a strain or a field, and directions in which it slides are pinned. That can leave one cell's modulus a fifth too high. The moduli are Voigt's averages, an upper bound. Neighbours are counted within 0.4 Å of the sum of their covalent radii but not across four-membered rings, and their means are over the atoms. The mean bond length averages each kind of bond's median. The formation energy is from the elements' crystals and molecules, whose runs had their own cutoff and k-meshes, with no correction. The electrons' responses are plain r²SCAN's. The spectrum is our DFT code's, of independent electrons on a 2×2×2 mesh, with the empty bands raised by HSE06's shift. Tauc's line is fitted where α is 100,000 to 400,000 per cm. The index is at 1550 nm, from that spectrum alone. The index leaves out the defects' absorption, below the Tauc gap or under 0.25 eV in r²SCAN. From that cut up to the foot of the range of Tauc's fit, or to 0.2 eV above the cut if that is higher, ε₂ is capped by a curve of Tauc's form, (1 − cut/E)², which is scaled to meet the spectrum there, so that ε₂ falls to zero with no step. That shape is a choice. The cut, and the share of ε₂ that the cap keeps, are the whole glass's. A nearly gapless cell's index can be a fifth from the others'. In plain r²SCAN this cell's gap is 0.67 eV at Γ, but 0.55 eV on the spectrum's mesh, so a gap at Γ overstates its band gap.", "check_against_measurements": {"summary": "Against measurements on chalcogenide films and glasses, this method's mean error, and its root-mean-square error in a change, were: density 3% low and 4% (32 cases, and 1 with no value); Young's modulus 14% low and 20% (32 cases); index 7% high and 11% (18 cases); dielectric constant κ 4% high and 24% (8 cases, and 2 with no value); Tauc gap 22% low and 29% (27 cases). Over amorphous materials of all sorts, they were 1% high and 2% for 50 bond lengths, and 1% high and 13% for 53 coordination numbers. Between like materials the Tauc gap did no better than predicting no change. There were too few cases to judge dielectric constant κ. No formation energy or thermal conductivity was compared. The check didn't have the cap on the spectrum, or our DFT code's relaxation, spectra and levels, so the errors with those are untested.", "properties": {"density": {"bar": "met", "least_change_taken_as_resolved": "10%"}, "Young's modulus": {"bar": "missed, with an error in a change of 20%, against a bar of 13% and 44% for predicting no change", "least_change_taken_as_resolved": "22%"}, "refractive index": {"bar": "missed, with an error in a change of 11%, against a bar of 3.5% and 22% for predicting no change", "least_change_taken_as_resolved": "13%"}, "mean bond length": {"bar": "missed, with an error in a change of 2.7% among films, against a bar of 2% and 22% for predicting no change", "least_change_taken_as_resolved": "4%"}, "mean coordination number": {"bar": "missed, with an error in a change of 13% (15% among films), against a bar of 10% and 69% for predicting no change", "least_change_taken_as_resolved": "17%"}}, "failed": {"Tauc gap, between like materials": "an error in a change of 29%, against a bar of 9% and 24% for predicting no change"}}, "atoms_in_the_cell": {"Sb": 40, "Te": 60}, "density_g_per_cm3": 5.818, "youngs_modulus_gpa": null, "mean_coordination": 2.66, "mean_bond_length_angstrom": 2.879, "formation_energy_ev_per_atom": 0.006, "refractive_index": 4.673, "tauc_gap_ev": 0.815, "bulk_modulus_gpa": null, "shear_modulus_gpa": null, "hse06_gap_between_levels_at_gamma_ev": 0.949, "failures": ["It gave no response to a field. As VASP had left it, its electrons didn't converge along every axis, and its response is left out."], "structure_from_the_learned_potential": {"cubic_cell_side_angstrom": 15.029, "positions_angstrom": {"Sb": [[7.06, 0.007, 1.294], [11.0, 2.993, 7.272], [6.633, 0.694, 12.467], [3.899, 13.72, 5.421], [0.223, 10.469, 7.808], [5.602, 12.876, 9.133], [13.791, 6.933, 13.279], [8.929, 7.236, 14.925], [0.341, 2.782, 4.144], [12.253, 1.596, 11.279], [7.764, 12.657, 12.893], [10.267, 0.1, 4.16], [0.181, 6.346, 2.27], [9.0, 3.029, 3.385], [14.026, 3.135, 14.774], [10.79, 14.879, 13.151], [3.434, 11.915, 1.531], [4.309, 2.273, 4.584], [2.381, 5.913, 5.928], [6.942, 9.033, 7.989], [13.366, 10.919, 11.399], [4.225, 7.575, 14.035], [10.042, 6.262, 9.597], [13.127, 14.861, 8.942], [4.164, 9.327, 6.298], [8.179, 11.852, 3.831], [11.366, 12.05, 6.719], [0.953, 11.633, 10.374], [13.641, 14.514, 1.933], [14.047, 10.255, 1.628], [3.329, 2.42, 11.606], [11.674, 11.351, 0.201], [14.967, 6.908, 10.474], [1.659, 9.703, 4.582], [8.02, 9.734, 11.881], [5.742, 8.51, 2.661], [8.457, 6.081, 5.918], [3.219, 1.51, 8.289], [2.332, 0.078, 14.2], [6.489, 4.332, 13.091]], "Te": [[13.13, 4.905, 10.023], [5.543, 9.86, 10.36], [11.514, 1.011, 0.684], [5.346, 11.094, 3.906], [0.764, 1.317, 1.53], [8.377, 2.952, 6.167], [0.276, 9.391, 13.589], [2.659, 4.96, 10.494], [10.976, 9.315, 13.386], [5.773, 0.136, 7.361], [3.786, 14.247, 11.633], [2.564, 9.07, 12.082], [8.369, 6.675, 12.207], [1.733, 0.412, 6.188], [4.966, 12.138, 13.136], [6.294, 9.543, 14.386], [0.887, 5.321, 14.278], [4.953, 6.345, 11.548], [13.337, 4.289, 2.947], [12.743, 9.796, 4.098], [9.322, 8.912, 5.721], [10.099, 14.621, 6.917], [4.215, 14.767, 1.632], [11.934, 4.389, 12.851], [0.634, 14.384, 10.051], [12.92, 7.668, 1.166], [13.209, 8.813, 9.146], [14.87, 7.34, 5.052], [1.368, 12.499, 14.534], [9.875, 2.792, 9.843], [11.177, 5.887, 6.92], [9.637, 9.155, 9.145], [10.58, 4.945, 0.32], [7.217, 14.783, 4.089], [2.662, 7.732, 8.187], [2.736, 4.196, 3.124], [6.432, 5.888, 0.624], [8.771, 2.212, 13.542], [7.497, 11.78, 7.355], [0.002, 4.485, 6.791], [15.023, 1.47, 12.678], [7.998, 14.19, 10.487], [7.348, 5.837, 8.747], [8.768, 9.042, 2.937], [4.421, 3.79, 7.011], [13.2, 13.103, 13.567], [13.206, 0.598, 4.518], [2.61, 8.749, 2.088], [5.393, 6.875, 4.948], [8.153, 12.458, 1.058], [11.568, 12.665, 9.826], [9.694, 5.738, 3.284], [0.609, 2.83, 8.983], [11.253, 12.381, 3.733], [5.967, 2.702, 10.504], [1.603, 12.596, 3.583], [4.157, 2.995, 14.23], [6.21, 3.408, 2.813], [14.084, 12.805, 6.591], [3.16, 11.948, 7.504]]}}, "structure_relaxed_by_dft": {"cubic_cell_side_angstrom": 15.291, "positions_angstrom": {"Sb": [[7.286, 15.122, 1.358], [11.108, 2.455, 7.493], [6.788, 0.734, 12.811], [3.918, 13.999, 5.462], [0.395, 10.34, 8.072], [5.635, 13.122, 9.206], [14.02, 7.093, 13.347], [8.542, 7.538, 0.119], [0.51, 2.767, 4.1], [12.403, 1.408, 11.411], [7.718, 12.532, 13.078], [10.522, 0.143, 4.261], [0.411, 6.542, 2.12], [9.363, 3.177, 3.627], [14.618, 3.054, 14.91], [10.938, 15.211, 13.488], [3.573, 12.433, 1.509], [4.714, 2.478, 4.722], [2.394, 5.948, 6.091], [7.09, 9.366, 8.029], [13.377, 11.314, 11.513], [3.911, 7.729, 14.148], [9.959, 6.514, 9.814], [13.575, 14.836, 8.45], [4.07, 9.572, 6.353], [8.157, 12.032, 3.992], [11.951, 11.791, 6.05], [0.812, 11.864, 10.605], [14.018, 14.864, 1.849], [14.031, 10.486, 1.833], [3.469, 2.568, 11.713], [11.711, 11.496, 0.165], [15.177, 6.927, 10.65], [1.632, 9.988, 4.623], [7.728, 9.755, 12.036], [5.616, 8.837, 2.742], [8.548, 6.098, 6.148], [3.522, 1.527, 8.411], [2.44, 0.058, 14.307], [6.465, 4.518, 13.573]], "Te": [[13.087, 4.978, 10.284], [5.452, 10.008, 10.358], [11.908, 1.126, 0.621], [5.353, 11.392, 4.104], [1.022, 1.306, 1.54], [8.574, 2.966, 6.348], [0.149, 9.472, 13.879], [2.93, 5.141, 10.573], [10.975, 9.398, 13.811], [5.997, 0.142, 7.52], [3.853, 14.606, 11.79], [2.262, 9.157, 12.136], [8.85, 6.308, 12.935], [1.989, 0.677, 6.212], [4.864, 12.396, 13.304], [5.947, 9.704, 14.502], [0.891, 5.458, 14.317], [5.113, 6.513, 11.884], [13.951, 4.414, 2.775], [12.797, 9.677, 4.306], [9.432, 8.962, 5.899], [10.404, 14.878, 6.999], [4.475, 15.214, 1.717], [12.429, 3.924, 12.813], [0.665, 14.559, 9.926], [13.301, 7.837, 1.284], [13.532, 8.884, 9.318], [0.176, 7.451, 5.003], [1.421, 12.78, 14.92], [10.032, 2.414, 10.091], [11.192, 5.868, 7.352], [9.644, 9.394, 9.418], [10.243, 5.345, 0.905], [7.492, 15.026, 4.164], [2.522, 8.071, 8.34], [2.932, 4.321, 3.429], [5.963, 6.174, 0.66], [9.022, 2.219, 13.724], [7.717, 12.131, 7.566], [0.022, 4.429, 6.91], [0.196, 1.245, 12.879], [8.077, 14.317, 10.903], [7.328, 6.111, 8.753], [8.761, 9.195, 3.217], [4.707, 3.833, 7.229], [13.369, 13.174, 13.804], [13.522, 0.719, 4.364], [2.682, 9.249, 2.097], [5.274, 7.177, 4.99], [7.998, 12.4, 1.192], [11.86, 13.149, 9.902], [10.615, 5.733, 3.614], [0.926, 3.067, 9.115], [11.302, 12.819, 3.503], [6.211, 2.79, 10.915], [1.779, 13.095, 3.615], [3.926, 3.102, 14.411], [6.661, 3.854, 3.131], [14.488, 12.884, 6.577], [3.204, 12.271, 7.595]]}}, "structure_as_vasp_had_left_it": {"cubic_cell_side_angstrom": 15.288, "positions_angstrom": {"Sb": [[7.266, 15.169, 1.379], [11.114, 2.494, 7.48], [6.774, 0.732, 12.798], [3.914, 13.969, 5.461], [0.4, 10.387, 8.081], [5.644, 13.111, 9.224], [14.046, 7.083, 13.373], [8.57, 7.51, 0.075], [0.493, 2.771, 4.124], [12.418, 1.455, 11.401], [7.761, 12.56, 13.075], [10.503, 0.15, 4.287], [0.398, 6.541, 2.157], [9.375, 3.183, 3.596], [14.607, 3.063, 14.944], [10.949, 15.229, 13.471], [3.558, 12.386, 1.507], [4.681, 2.453, 4.726], [2.392, 5.956, 6.108], [7.096, 9.364, 8.018], [13.405, 11.308, 11.542], [3.962, 7.723, 14.154], [9.983, 6.509, 9.781], [13.56, 14.849, 8.479], [4.099, 9.544, 6.356], [8.144, 12.039, 3.988], [11.934, 11.779, 6.083], [0.85, 11.883, 10.629], [13.98, 14.855, 1.851], [14.03, 10.502, 1.831], [3.44, 2.526, 11.711], [11.687, 11.495, 0.175], [15.211, 6.961, 10.662], [1.649, 9.969, 4.63], [7.813, 9.772, 12.019], [5.64, 8.801, 2.719], [8.526, 6.101, 6.113], [3.478, 1.508, 8.415], [2.444, 0.053, 14.334], [6.473, 4.496, 13.508]], "Te": [[13.076, 5.038, 10.279], [5.496, 10.007, 10.368], [11.886, 1.151, 0.625], [5.343, 11.368, 4.082], [0.998, 1.298, 1.553], [8.571, 2.97, 6.322], [0.17, 9.477, 13.905], [2.851, 5.103, 10.584], [10.99, 9.393, 13.783], [5.967, 0.14, 7.518], [3.856, 14.578, 11.801], [2.257, 9.149, 12.124], [8.833, 6.319, 12.856], [1.963, 0.648, 6.2], [4.9, 12.377, 13.316], [6.028, 9.687, 14.484], [0.921, 5.461, 14.379], [5.072, 6.493, 11.846], [13.917, 4.408, 2.794], [12.786, 9.68, 4.304], [9.425, 8.972, 5.859], [10.394, 14.889, 7.033], [4.446, 15.184, 1.742], [12.44, 3.97, 12.815], [0.669, 14.583, 9.945], [13.287, 7.846, 1.29], [13.53, 8.932, 9.36], [0.148, 7.463, 5.04], [1.412, 12.758, 14.899], [10.035, 2.467, 10.088], [11.199, 5.876, 7.298], [9.686, 9.397, 9.368], [10.269, 5.297, 0.869], [7.462, 15.017, 4.192], [2.545, 8.048, 8.346], [2.915, 4.311, 3.423], [5.98, 6.145, 0.637], [9.001, 2.238, 13.713], [7.717, 12.138, 7.546], [0.006, 4.44, 6.91], [0.202, 1.266, 12.892], [8.078, 14.329, 10.87], [7.328, 6.118, 8.725], [8.766, 9.2, 3.165], [4.674, 3.825, 7.236], [13.353, 13.205, 13.841], [13.5, 0.709, 4.383], [2.669, 9.211, 2.092], [5.297, 7.143, 4.979], [8.009, 12.45, 1.183], [11.862, 13.133, 9.924], [10.589, 5.765, 3.577], [0.87, 3.041, 9.117], [11.285, 12.811, 3.53], [6.185, 2.782, 10.882], [1.756, 13.072, 3.607], [3.96, 3.056, 14.411], [6.648, 3.791, 3.1], [14.484, 12.882, 6.599], [3.207, 12.233, 7.601]]}}, "notes_on_the_results": {"why_null": "Values of youngs_modulus_gpa, bulk_modulus_gpa and shear_modulus_gpa that aren't known to be sound are left out."}, "run_times": ["melt and quench on a learned NEP in LAMMPS, and an anneal on PET-MAD-S 1.6, 6 runs (100 atoms): 768 to 848 s each on 4 vCPUs (Intel Xeon).", "r²SCAN+rVV10 relaxation in our DFT code, 5 runs (100 atoms): 87 to 525 s each on 8 vCPUs (AMD EPYC, Intel Xeon).", "r²SCAN optical spectrum and HSE06 levels in our DFT code, 5 runs (100 atoms): 216 to 451 s each on 16 vCPUs (Intel Xeon)."]}